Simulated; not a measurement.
{"material": "amorphous SiO₂/largely crystalline HfO₂ with an oxide layer of 50% Ce and 50% Sn", "family": "dipole layers between amorphous silica and largely crystalline hafnia", "design": {"dopant": "Sn", "codopant": "Ce", "share": 50}, "added_cations_1e14_per_cm2": {"Ce": 3.63, "Sn": 3.63}, "method": "Learned potentials made this structure. NEP89 quenched the two films, and PET-MAD relaxed them, and then, with every mass set to 25 u, melted the middle of the stack at 5000 K, held it at 3200 K for 4.5 ps, cooled it to 1400 K in 9 ps and then to 100 K, and relaxed it. r²SCAN at 500 eV (PAW, Γ point, dipole correction) then relaxed it for up to 12 steps, towards 0.12 eV/Å. Atoms tagged 0 stayed where the potentials put them, and those tagged 2 moved as one body. The undoped stacks' and crystalline oxides' values were calculated beforehand in the DFT code, with the same PAW files. A threshold shift is the vacuum step of a blank, which is the same stack with a layer of HfO₂, less this stack's.", "check_against_measurements": "This method missed its check: for six elements, differences between mean shifts were 0.32 V off, where 0.25 was allowed and predicting no change gives 0.44. That supports a large change's direction, and not its size. The other quantities are unchecked. No measured shift was compared for Ce. No measured shift was compared for Sn.", "limits": "There is no silicon channel, gate metal or fixed charge, and the layer was put at the interface by hand. The potentials have no explicit long-range electrostatics. PET-MAD's energies favour large dipoles more than r²SCAN's do, so it probably exaggerates differences between layers. The slab's free faces can set its gap. The melt's height is fixed by an assumed volume for each oxide, which the added thickness mostly repeats.", "note": "This is one small glass. Its step scatters from glass to glass by 0.6 to 1.2 V, depending on the layer, so only the mean of many is a prediction. A state's shares are as the DFT code divides it among the atoms, and another division would give other shares.", "zero_of_the_shifts": "The blank only adds HfO₂ to HfO₂, which should shift nothing, yet its vacuum step lies 0.26 ± 0.05 V from that of the stack with no layer, for an unknown cause. So the zero of these shifts is unsure by about that much, and those from the blank were mostly more negative than the measured ones.", "threshold_shift_of_all_cells_V": {"mean": -0.331, "standard_error": 0.055, "cells": 119, "mean_from_the_stack_with_no_layer": -0.073}, "r2SCAN": {"vacuum_step_hafnia_less_silica_eV": -0.739, "slab_gap_eV": 1.055, "highest_filled_state_shares": {"O": 0.95, "Si": 0.01, "Hf": 0.02, "Sn": 0.01, "Ce": 0.01}, "lowest_empty_state_shares": {"O": 0.03, "Si": 0.0, "Hf": 0.0, "Sn": 0.0, "Ce": 0.97}, "threshold_shift_V": -1.09, "largest_force_left_eV_per_angstrom": 0.053, "dopants": {"Ce": {"effective_coordination_number": 4.29, "oxygen_bond_angstrom": 2.188, "share_of_its_oxygens_on_Si": 0.39, "share_of_its_oxygens_on_Hf": 0.44}, "Sn": {"effective_coordination_number": 4.64, "oxygen_bond_angstrom": 2.005, "share_of_its_oxygens_on_Si": 0.2, "share_of_its_oxygens_on_Hf": 0.47}}, "Si_O_Si_bridges": 42, "oxygens_on_one_Si": 13, "O_O_bonds": 0}, "structure_from_the_learned_potentials": {"cell_angstrom": [10.5, 10.5, 29.0], "elements": "O O Si O O Si O O O O Si Si O Si O O Si Si Si O Si O O O Si Si O O O O Si Si O O O O Si O O O O O Si O Si Si O Si O O O O Si O O O O O O O O Si O Si Si Si O O Si O O O O O Hf O O O O O O Hf Hf Hf Hf O Hf Hf O O O O O O O Hf O Hf O O O O O O Hf O Hf Hf O O Hf O Hf O O O O O Hf Hf Hf O O Hf O O O Hf O O O Hf Hf O O Hf O O O O Hf Hf O O O Sn Ce O Sn O Sn O O Ce O O O Ce O O O O Sn Ce O O O O", "tags": "100111001101111001110010100101000110100000010100001100010110011111110101211221212111122111112222212112211222112221221111111122221112212212112222111111111111111111111111", "positions_angstrom": [[6.491, 5.851, 19.573], [4.109, 6.675, 7.171], [1.584, 4.051, 7.694], [9.467, 1.008, 13.889], [4.35, 5.982, 10.555], [1.612, 4.156, 10.917], [2.352, 7.379, 5.418], [8.678, 5.124, 7.311], [4.142, 1.37, 10.146], [8.803, 3.391, 9.42], [1.629, 8.667, 6.138], [5.009, 6.017, 18.822], [5.334, 7.145, 14.42], [1.948, 8.611, 9.327], [8.287, 10.022, 12.245], [1.655, 8.47, 7.765], [7.398, 9.168, 8.227], [4.264, 8.21, 13.784], [8.205, 0.996, 12.899], [0.107, 3.646, 11.339], [3.836, 0.393, 5.996], [2.869, 3.189, 7.226], [1.471, 2.512, 20.149], [0.127, 3.354, 7.53], [3.056, 6.597, 11.283], [7.943, 5.652, 5.947], [7.91, 9.407, 5.127], [0.68, 9.371, 10.089], [6.96, 10.434, 7.307], [2.16, 7.257, 10.101], [5.672, 6.67, 7.591], [6.789, 10.482, 5.686], [5.194, 10.15, 5.446], [1.781, 1.011, 9.013], [6.758, 1.149, 13.588], [5.534, 3.272, 6.352], [0.958, 0.467, 10.319], [0.074, 8.82, 5.65], [6.182, 8.06, 8.287], [6.534, 6.389, 6.26], [7.602, 4.289, 5.075], [2.514, 9.981, 5.744], [3.943, 3.288, 5.997], [3.307, 9.48, 9.495], [9.007, 8.393, 5.853], [5.246, 0.578, 13.679], [3.984, 0.674, 7.602], [2.973, 6.073, 6.165], [8.116, 2.613, 6.978], [3.692, 1.853, 5.242], [1.984, 5.476, 11.763], [1.704, 4.322, 9.31], [9.042, 3.619, 7.826], [3.614, 4.779, 5.343], [7.008, 1.477, 5.042], [6.324, 4.35, 11.128], [8.846, 6.849, 5.3], [2.723, 3.134, 11.452], [8.338, 2.336, 11.89], [8.65, 8.45, 7.452], [5.913, 5.393, 8.559], [3.356, 0.536, 9.03], [10.069, 1.241, 10.381], [9.43, 2.685, 10.734], [3.308, 1.657, 11.52], [5.891, 5.598, 10.213], [1.971, 0.682, 11.579], [6.908, 6.784, 10.754], [7.038, 2.917, 5.812], [7.837, 9.481, 9.712], [1.665, 5.462, 6.916], [8.904, 3.832, 14.432], [0.461, 6.031, 23.952], [6.444, 0.739, 18.304], [2.587, 4.263, 19.833], [8.101, 7.773, 21.943], [5.381, 0.777, 22.138], [3.927, 0.554, 18.272], [8.146, 2.521, 23.897], [3.961, 9.56, 20.314], [0.456, 2.532, 23.957], [5.359, 9.474, 18.636], [2.657, 7.708, 19.818], [0.102, 6.064, 18.46], [1.679, 7.512, 15.81], [0.454, 9.534, 23.958], [6.853, 4.272, 23.524], [8.069, 7.941, 19.779], [9.276, 9.565, 20.295], [5.652, 4.162, 14.168], [3.092, 8.683, 14.812], [9.168, 6.066, 20.25], [8.101, 4.27, 21.939], [8.145, 9.518, 23.903], [5.38, 4.277, 22.134], [1.603, 7.783, 23.529], [0.131, 0.779, 22.141], [2.626, 0.779, 19.836], [2.851, 7.788, 21.942], [1.499, 9.47, 19.745], [7.958, 8.542, 15.462], [8.101, 0.769, 21.945], [5.38, 7.78, 22.136], [9.24, 2.612, 20.237], [5.193, 2.348, 18.335], [0.128, 7.782, 22.142], [4.265, 2.528, 22.424], [6.852, 7.773, 23.528], [2.771, 5.807, 15.578], [7.649, 5.861, 15.558], [1.601, 0.782, 23.532], [8.15, 6.017, 23.898], [9.516, 2.526, 22.426], [5.033, 9.15, 16.676], [5.704, 2.525, 23.952], [2.897, 9.534, 23.902], [1.145, 4.237, 18.306], [3.759, 2.638, 16.854], [7.813, 4.362, 19.908], [0.111, 9.671, 18.308], [0.032, 2.524, 18.62], [4.003, 5.931, 20.346], [6.412, 3.416, 16.996], [7.842, 0.788, 19.804], [2.852, 4.28, 21.938], [2.902, 6.032, 23.893], [2.899, 2.535, 23.9], [9.518, 6.026, 22.426], [6.944, 8.141, 18.134], [1.346, 1.029, 18.128], [4.382, 7.576, 18.766], [9.514, 9.529, 22.429], [6.85, 0.772, 23.529], [6.771, 9.548, 20.186], [5.708, 6.026, 23.948], [4.269, 6.029, 22.42], [5.447, 6.092, 17.142], [0.13, 4.277, 22.14], [1.459, 6.022, 20.105], [9.598, 7.898, 18.398], [1.606, 4.28, 23.527], [4.264, 9.529, 22.427], [5.703, 9.525, 23.955], [2.851, 0.786, 21.945], [5.127, 9.511, 13.255], [10.349, 2.459, 14.8], [8.412, 8.209, 11.325], [6.713, 2.715, 19.796], [9.201, 7.119, 14.941], [1.121, 9.448, 16.566], [6.313, 7.694, 16.19], [8.936, 4.539, 18.22], [4.65, 0.835, 15.131], [2.885, 0.49, 16.162], [4.213, 4.542, 18.472], [4.314, 1.481, 12.714], [9.716, 2.719, 16.651], [7.084, 4.927, 13.083], [8.499, 6.733, 13.013], [9.306, 0.736, 18.392], [1.682, 1.94, 14.958], [4.005, 2.459, 20.14], [8.164, 4.086, 16.379], [4.292, 4.515, 15.938], [3.518, 7.555, 12.476], [1.718, 7.319, 17.979], [10.406, 6.24, 16.389], [0.436, 7.709, 14.28]]}, "structure_after_r2SCAN": {"cell_angstrom": [10.5, 10.5, 29.0], "elements": "O O Si O O Si O O O O Si Si O Si O O Si Si Si O Si O O O Si Si O O O O Si Si O O O O Si O O O O O Si O Si Si O Si O O O O Si O O O O O O O O Si O Si Si Si O O Si O O O O O Hf O O O O O O Hf Hf Hf Hf O Hf Hf O O O O O O O Hf O Hf O O O O O O Hf O Hf Hf O O Hf O Hf O O O O O Hf Hf Hf O O Hf O O O Hf O O O Hf Hf O O Hf O O O O Hf Hf O O O Sn Ce O Sn O Sn O O Ce O O O Ce O O O O Sn Ce O O O O", "tags": "100111001101111001110010100101000110100000010100001100010110011111110101211221212111122111112222212112211222112221221111111122221112212212112222111111111111111111111111", "positions_angstrom": [[6.399, 6.278, 19.661], [4.109, 6.675, 7.171], [1.584, 4.051, 7.694], [9.306, 1.07, 14.057], [4.36, 5.924, 10.674], [1.554, 4.224, 10.919], [2.352, 7.379, 5.418], [8.678, 5.124, 7.311], [4.023, 1.522, 10.088], [8.772, 3.412, 9.414], [1.629, 8.667, 6.138], [4.913, 6.404, 18.91], [5.082, 7.364, 14.638], [1.973, 8.64, 9.322], [8.259, 10.077, 12.285], [1.655, 8.47, 7.765], [7.398, 9.168, 8.227], [4.081, 8.372, 13.838], [8.146, 1.037, 12.949], [0.05, 3.693, 11.311], [3.836, 0.393, 5.996], [2.869, 3.189, 7.226], [1.345, 2.913, 20.244], [0.127, 3.354, 7.53], [3.058, 6.626, 11.313], [7.943, 5.652, 5.947], [7.91, 9.407, 5.127], [0.681, 9.373, 10.071], [6.96, 10.434, 7.307], [2.269, 7.283, 10.058], [5.672, 6.67, 7.591], [6.789, 10.482, 5.686], [5.194, 10.15, 5.446], [1.71, 1.007, 8.932], [6.664, 1.253, 13.526], [5.534, 3.272, 6.352], [0.897, 0.484, 10.253], [0.074, 8.82, 5.65], [6.182, 8.06, 8.287], [6.534, 6.389, 6.26], [7.602, 4.289, 5.075], [2.514, 9.981, 5.744], [3.943, 3.288, 5.997], [3.294, 9.557, 9.513], [9.007, 8.393, 5.853], [5.151, 0.702, 13.674], [3.984, 0.674, 7.602], [2.973, 6.073, 6.165], [8.116, 2.613, 6.978], [3.692, 1.853, 5.242], [1.89, 5.572, 11.746], [1.695, 4.338, 9.31], [9.042, 3.619, 7.826], [3.614, 4.779, 5.343], [7.008, 1.477, 5.042], [6.378, 4.3, 11.083], [8.846, 6.849, 5.3], [2.653, 3.235, 11.521], [8.356, 2.354, 11.922], [8.65, 8.45, 7.452], [5.913, 5.393, 8.559], [3.3, 0.597, 9.005], [10.007, 1.252, 10.32], [9.397, 2.694, 10.723], [3.213, 1.749, 11.484], [5.884, 5.56, 10.22], [1.885, 0.77, 11.516], [6.882, 6.758, 10.761], [7.038, 2.917, 5.812], [7.846, 9.488, 9.713], [1.665, 5.462, 6.916], [8.798, 3.922, 14.441], [0.332, 6.446, 24.023], [6.326, 1.138, 18.384], [2.486, 4.657, 19.908], [7.972, 8.188, 22.015], [5.252, 1.192, 22.21], [3.815, 0.988, 18.342], [8.016, 2.936, 23.969], [3.84, 9.983, 20.38], [0.326, 2.946, 24.028], [5.228, 9.904, 18.749], [2.536, 8.092, 19.886], [-0.018, 6.444, 18.564], [1.501, 7.858, 15.89], [0.325, 9.949, 24.03], [6.724, 4.687, 23.596], [7.945, 8.345, 19.835], [9.152, 9.98, 20.35], [5.541, 4.467, 14.075], [2.888, 8.941, 14.776], [9.056, 6.467, 20.306], [7.972, 4.685, 22.011], [8.016, 9.932, 23.975], [5.251, 4.692, 22.206], [1.474, 8.198, 23.601], [0.001, 1.194, 22.212], [2.506, 1.188, 19.91], [2.722, 8.203, 22.014], [1.392, 9.853, 19.808], [7.728, 8.786, 15.408], [7.972, 1.184, 22.016], [5.251, 8.195, 22.208], [9.111, 3.017, 20.321], [5.08, 2.763, 18.366], [-0.001, 8.197, 22.214], [4.136, 2.943, 22.496], [6.722, 8.188, 23.599], [2.643, 6.168, 15.691], [7.571, 6.021, 15.52], [1.472, 1.197, 23.604], [8.021, 6.432, 23.97], [9.387, 2.941, 22.498], [4.784, 9.548, 16.783], [5.575, 2.94, 24.023], [2.767, 9.948, 23.974], [1.044, 4.633, 18.403], [3.724, 3.036, 16.805], [7.707, 4.76, 19.986], [-0.004, 10.079, 18.396], [-0.068, 2.924, 18.722], [3.889, 6.313, 20.405], [6.349, 3.747, 17.01], [7.726, 1.198, 19.878], [2.723, 4.695, 22.01], [2.772, 6.447, 23.965], [2.77, 2.95, 23.972], [9.389, 6.441, 22.497], [6.829, 8.613, 18.172], [1.226, 1.417, 18.217], [4.288, 7.967, 18.862], [9.385, 9.944, 22.501], [6.721, 1.187, 23.601], [6.649, 9.947, 20.271], [5.579, 6.441, 24.02], [4.139, 6.444, 22.492], [5.4, 6.474, 17.25], [0.001, 4.692, 22.212], [1.341, 6.424, 20.205], [9.488, 8.297, 18.474], [1.477, 4.694, 23.599], [4.135, 9.944, 22.499], [5.574, 9.94, 24.027], [2.722, 1.201, 22.017], [5.016, 9.621, 13.313], [10.224, 2.564, 14.863], [8.349, 8.232, 11.362], [6.589, 3.143, 19.831], [9.015, 7.368, 14.993], [1.038, 9.803, 16.662], [6.095, 8.12, 16.286], [8.846, 4.861, 18.286], [4.581, 1.085, 15.106], [2.848, 0.816, 16.226], [4.136, 4.923, 18.531], [4.23, 1.53, 12.652], [9.698, 3.052, 16.701], [7.123, 4.891, 13.05], [8.422, 6.86, 13.036], [9.18, 1.149, 18.463], [1.571, 2.106, 14.947], [3.875, 2.873, 20.193], [8.128, 4.359, 16.436], [4.276, 4.963, 15.929], [3.464, 7.608, 12.515], [1.61, 7.665, 18.052], [10.246, 6.595, 16.484], [0.232, 8.026, 14.358]]}, "run_times": ["melt and quench of 2 cells with the learned potential PET-MAD, 64 runs (168 atoms): 2,200 to 5,643 s each on 4 vCPUs (AMD EPYC, Intel Xeon).", "r²SCAN relaxation, 127 runs (168 atoms): 482 to 7,716 s each on 16 vCPUs (AMD EPYC, Intel Xeon).", "HSE06 single point, 4 runs (168 atoms): 494 to 1,278 s each on 16 vCPUs (AMD EPYC, Intel Xeon)."]}